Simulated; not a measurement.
{"formula": "Zn5TeSe4", "space_group": "I-4m2", "property": "point defect", "of": {"defect": "Te on Se's site", "site": ["Se", "4f", 0, 0.5, 0.6451]}, "method": {"name": "r²SCAN supercell at one k-point, searched from several starting structures in PBEsol, corrected for its size, and set against HSE06's band edges", "program": "VASP 6.6.1, with our DFT code for the band edges and the permittivity, and pydefect 0.10.1 for the correction"}, "notes": ["An electron that might trap itself beside it wasn't sought. Only the nearest neighbours are listed, so longer bonds may be left out.", "The remaining notes are on the crystal's structure and ground state.", "The gap in r²SCAN is typically 20 to 30% too narrow, by our tests.", "With spin–orbit coupling a gap in r²SCAN is usually too narrow, so it needn't be nearer the real one than the gap without."], "values": {"host_band_gap_eV": 2.07, "stable_charges": [0], "transition_levels": [], "formation_energy_with_fermi_level_at_valence_band_top_eV": {"0": 0.1}, "formation_energy_with_fermi_level_in_mid_gap_eV": 0.1, "growth_for_these_energies": {"favours_the_defect": "most", "chemical_potentials_from_elements_at_0_K_eV": {"Te": 0.0, "Se": -0.56}, "in_equilibrium_with": ["the phases into which the crystal would decompose, in its place", "solid ZnSe from the Materials Project", "solid ZnTe from the Materials Project"]}}, "structure": {"cell": {"a": 4.078, "c": 28.681}, "sites": [["Zn", "2a", 0, 0, 0], ["Zn", "4e", 0, 0, 0.1937], ["Zn", "4e", 0, 0, 0.4033], ["Te", "2c", 0, 0.5, 0.25], ["Se", "4f", 0, 0.5, 0.0483], ["Se", "4f", 0, 0.5, 0.6451]], "relaxed_in": "r²SCAN", "starting_structure": "a calculated one from the Materials Project"}, "ground_state": {"method": "r²SCAN", "program": "our DFT code", "energy_above_hull_meV_per_atom": 15, "magnetic_order": "none"}, "notes_on_the_results": {"notes": ["Charges from +2 to −2 were calculated, in a supercell of 90 atoms whose images lie 12.2 Å apart. There, at one mean-value k-point, away from Γ, VASP relaxed 15 defect structures with PBEsol, and then, with r²SCAN, the best at each charge that the defect held. A relaxation stops, often at its first step in the second functional, once it is predicted to gain under 4 meV more in the first or 8 meV in the second, and that gain is counted. One that runs out of steps may have up to 50 meV left. The size correction (after Kumagai and Oba) uses a static permittivity of 9.7 to 9.8 by axis. Of two sites it is on the one that is lowest at a charge of 0, by 0.04 eV in PBEsol. Its other charges were started only there, and on another site its levels may differ.", "Aligned by the mean electrostatic potential, HSE06's valence-band top lies 0.29 eV below r²SCAN's, and its conduction-band bottom 0.21 eV above r²SCAN's, whose gap is 1.57 eV with the supercell's settings. These values leave out spin–orbit coupling, which narrows the ground state's gap by 0.21 eV. Unless it is said below, a deep level stays put while those edges move, so its depth changes by that edge's shift.", "The defect is neutral at every Fermi level, with no level in the gap.", "At a charge of 0, it has 4 Zn at 2.60 Å, where Se had 4 Zn at 2.47 Å.", "These energies put the crystal 15 meV per atom above its competing phases of other formulas, which is within the functional's error, so it is taken as level with them, which narrows the chemical potentials' range or fixes them."], "on_the_method": {"known_error": "This sort of defect wasn't checked systematically, but donors' levels deeper than 0.1 eV were 0.4 eV from measured ones on average, and anion vacancies' 0.6 eV; formation energies were 0.5 eV off for Schottky and Frenkel pairs, nearly all in halides, and a like calculation of neutral oxygen vacancies was 0.8 eV off."}}, "run_times": {"this_property": ["Our DFT code, r²SCAN single point (10 atoms, 49 k-points): 7 s on 4 vCPUs (Intel Xeon 6975P-C).", "Our DFT code, HSE06 single point (10 atoms, 49 k-points): 40 s on 16 vCPUs (Intel Xeon).", "Our DFT code, r²SCAN single point with band energies (10 atoms, 81 k-points, bands at 4 k-points): 9 s on 4 vCPUs (Intel Xeon 6975P-C).", "Our DFT code, r²SCAN DFPT Γ-point phonons, permittivity and Born charges with their ground state (10 atoms, 81 k-points, 392-point k-mesh for the density and further k-points of its own for the field's response): 68 s on 16 vCPUs (AMD EPYC).", "pydefect, finite-size charge corrections, 11 runs: 2 to 3 s each on 4 vCPUs, summing to 23 s.", "Its runs, timed or not, include those on the perfect crystal, and any on an element, but not those behind its hull of competing phases."]}}